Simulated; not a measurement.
{"formula": "Rb2Hg2SnBr8", "space_group": "C2/m", "property": "Mössbauer parameters", "of": {"nucleus": "119Sn"}, "method": {"name": "r²SCAN+rVV10", "program": "dft", "known_error": "In our tests its isomer shifts missed 27 measured ones by 0.12 mm/s on average, and its splittings were typically a quarter off, and too large for tin(II)."}, "notes": ["The parameters are for atoms at rest. Velocities are for the γ ray of 23.87 keV. The splitting has the sign of eQVzz, for the excited level's tabulated quadrupole moment Q of −132 mb (Stone, IAEA, INDC(NDS)-0833, 2021).", "The isomer shift is against CaSnO₃ or SnO₂, from the density at the nucleus by a straight line that is fitted to the measured shifts of 27 sites. How well it ranks similar crystals hasn't been tested.", "Spin–orbit coupling is left out, which can move the gradients at and beside Hg and Sn. In our tests it moved some heavy elements' by next to nothing, and Bi's in Bi₂Se₃ by over half.", "The remaining notes are on the crystal's structure and ground state.", "The gap of a halide in r²SCAN+rVV10 is typically 25 to 35% too narrow, by our tests."], "caution": "The crystal's structure or ground state is in some doubt; see the notes after the results.", "values": {"sites": {"Sn": {"isomer_shift_mm_per_s": 4.19, "quadrupole_splitting_mm_per_s": -1.28, "Vzz_1e21_V_per_m2": 15.5, "asymmetry": 0.05, "Vzz_axis": "towards a neighbouring Br"}}}, "structure": {"cell": {"a": 12.003, "b": 7.66, "c": 9.76, "beta": 104.41}, "sites": [["Rb", "4i", 0.4112, 0, 0.1713], ["Hg", "4i", 0.1468, 0, 0.3815], ["Sn", "2a", 0, 0, 0], ["Br", "4i", 0.0676, 0, 0.7056], ["Br", "4i", 0.3534, 0, 0.502], ["Br", "8j", 0.1619, 0.2586, 0.1483]], "relaxed_in": "r²SCAN+rVV10", "starting_structure": "a calculated one, made by putting other elements into a structure from the Materials Project or the Crystallography Open Database and relaxing it with the learned potential PET-OMat"}, "ground_state": {"method": "r²SCAN+rVV10", "program": "dft", "energy_above_hull_meV_per_atom": 83, "magnetic_order": "none"}, "notes_on_the_results": {"notes": ["By Löwdin's projections, Sn's valence shell holds 1.95 s and 1.52 p electrons, of which the p orbital along the axis of Vzz holds 0.41 electrons, and the two across it 0.55 each on average. These counts move charge from anions to cations, so they compare only between sites with like neighbours, and to about 0.03 electron. In our tests an imbalance of under 0.2 electron followed the gradient poorly. In a few test crystals an s electron was worth about +3.6 mm/s of shift, and a p electron −0.4.", "The remaining notes are on the crystal's structure and ground state.", "The crystal's relaxation moved far from the starting structure."]}, "run_times": {"this_property": ["r²SCAN+rVV10 single point with electric field gradients (13 atoms, 96 k-points): 12 s on 16 vCPUs (Intel Xeon).", "r²SCAN+rVV10 single point (13 atoms, 96 k-points): 7 s on 16 vCPUs (AMD EPYC).", "Together these used 5.1 vCPU-minutes."]}}